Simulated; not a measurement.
{"step": "O–H → H on another O, sought towards the channel's middle, in a cell of charge +1", "site": "one of the stack's own O atoms", "place": "3.1 Å into the amorphous Al₂O₃ from interface 1, β-Ga₂O₃(-201) under amorphous Al₂O₃", "stack": "amorphous Al₂O₃ on β-Ga₂O₃(-201)", "series": ["a proton's hop in amorphous Al₂O₃, towards the channel's middle, in a stack of amorphous Al₂O₃ on β-Ga₂O₃(-201), by its depth at interface 1, β-Ga₂O₃(-201) under amorphous Al₂O₃"], "model": "The clean cell has 270 atoms and is 10.6 × 10.6 Å in the plane. It repeats 14 Å of β-Ga₂O₃ and 11 Å of amorphous Al₂O₃, with no vacuum. The periodic stack has 14 Å of β-Ga₂O₃(-201), at its own lattice, and 11 Å of amorphous Al₂O₃, with two abrupt interfaces and no hydrogen. The glass was melted and quenched between the crystal's faces, with springs to keep the crystal whole, on the learned potential NEP89, and then annealed on the learned potential PET-MAD, while a restraint kept the layers from polarising along the normal. This one was chosen from 8 that r²SCAN relaxed, by their energies, gaps, built-in fields and odd coordinations. r²SCAN aged it by keeping whichever of 350 local disturbances lowered it, and relaxed its atoms and its period. It keeps a mean in-plane tension of 4 GPa, the interfaces' own included. It is one model of many possible local structures. The Al₂O₃ has partly ordered, following the crystal, with its O in five planes, so it is no true glass, though its band edges are taken as the glass's.", "method": "Plane-wave PAW DFT in our DFT code, with waves that fade out about a cutoff of 510 eV and end at 561, the one k-point (¼, ¼, ¼) and 0.01 eV of Gaussian smearing. A model of springs sketched routes for this step, with its possible partners and the sides from which they meet. A learned potential followed those, and proposed 2 routes. The meta-GGA r²SCAN took a single point at each one's top, and relaxed the ends of each, with all atoms free in a fixed lattice. It ran a climbing-image nudged elastic band of five inner images on 1 of them. The screened hybrid HSE06 then relaxed that route's ends and band again. The values in the double range-separated hybrid HISS are single points on HSE06's structures. A charge's periodic images are removed by this study's own solution of Komsa and Pasquarello's model for layered dielectrics. A band edge is the bulk's in the same functional, lined up by the potential in its layer. Every functional's start, top and end were solved with a search for lower electronic states. This is one step at one site of one model, and another mechanism can be lower. The energies have no vibrations, tunnelling or temperature.", "known_errors": "Against 10 measured activation energies of H₂'s reaction with dangling bonds and of the H's loss, with zero-point terms, HSE06 was 0.35 eV off on average (16% of their size). That missed our marks, but beat predicting no change between like cases. The others' mean misses were: HISS 0.36 eV (17%), r²SCAN 0.39 eV (18%). At the Si and Ge of a channel, its barriers counted from H₂ in the gas were on average 0.33 eV too low (21%), and its energies to free an H atom 0.48 eV too high (18%). Some of the measured barriers count from H₂ dissolved in the oxide, which could move that first error by 0.1 eV (6%) either way. Those are all in Si, SiGe, SiC or SiO₂, and no other material's, passivant's or step's energy was checked. In 162 cases drawn at random, a wider search from another seed found a top over 0.1 eV lower in r²SCAN for 11, by up to 1.05 eV (65% of its barrier). In 124 cases, VASP's r²SCAN barrier on the same structures differed by 0.01 eV on average (0.9%).", "notes": ["The two paths differ in whether Al152–O211 changes, so some of the functionals' spread may come from that."], "conventions": "The reaction energy is the end's less the start's. Each is this route's own local minimum, with the reactants or the products side by side, and their lowest form can lie well under it. Atoms keep their numbers in the clean stack, but for added ones and the site's own H, which follow those, and z runs across the layers. Each near atom is given in one periodic image, so a bond may cross the cell's edge. An IAO charge is an atom's charge in our DFT code's intrinsic atomic orbitals. This thin cell's gap is wider than the bulk's, so it can hold a carrier on atoms that it would leave in a thick layer.", "bonds_in_HSE06": {"broken": ["O211–H271"], "formed": ["Al152–O211", "Al165–O232", "Al193–O261", "O253–H271"]}, "barrier_eV": {"HSE06": 0.21, "HISS": 0.23, "r²SCAN": 0.21}, "reverse_barrier_eV": {"HSE06": 0.28, "HISS": 0.23, "r²SCAN": 0.3}, "reaction_energy_eV": {"HSE06": -0.07, "HISS": -0.01, "r²SCAN": -0.09}, "agreement_of_the_functionals": {"spread_of_the_barrier": "0.02 eV, or 10% of HSE06's barrier", "all_give_the_reaction_energy_one_sign": true}, "paths": {"HSE06": {"distance_along_it_angstrom": [0.0, 0.39, 0.82, 1.14, 1.51, 1.86, 2.21], "uncorrected_energy_eV": [0.0, 0.05, 0.21, 0.16, 0.06, -0.05, -0.08], "lengths_angstrom": {"Al152–O211": [2.32, 2.35, 2.27, 2.14, 2.04, 1.99, 1.98], "Al165–O232": [2.5, 2.52, 2.5, 2.47, 2.41, 2.32, 2.19], "Al193–O261": [2.39, 2.37, 2.3, 2.21, 2.13, 2.08, 2.05], "O211–H271": [0.99, 1.02, 1.29, 1.62, 1.94, 2.23, 2.34], "O253–H271": [1.55, 1.45, 1.12, 1.0, 0.98, 0.99, 1.01]}}, "r²SCAN": {"distance_along_it_angstrom": [0.0, 0.43, 0.81, 1.14, 1.49, 1.86, 2.17], "uncorrected_energy_eV": [0.0, 0.07, 0.21, 0.16, 0.05, -0.07, -0.09], "lengths_angstrom": {"Al165–O232": [2.48, 2.51, 2.49, 2.44, 2.38, 2.29, 2.18], "Al193–O261": [2.35, 2.34, 2.27, 2.19, 2.13, 2.07, 2.05], "O211–H271": [0.99, 1.03, 1.31, 1.64, 1.95, 2.25, 2.34], "O253–H271": [1.56, 1.43, 1.12, 1.0, 0.98, 1.0, 1.02]}}}, "hydrogen's_vibrations_in_r²SCAN": {"moving_atoms_with_all_others_held": ["H271"], "harmonic_modes_per_cm": {"start": [958, 1179, 3036], "top": [547, 1499, 1612], "end": [1178, 1259, 2621]}, "note": "The top's unstable mode needs atoms that are held here, so it isn't among these, and the top's zero-point term keeps a mode too many.", "zero_point_energy_to_add_eV": {"barrier": {"H": -0.094, "D": -0.066}, "reverse_barrier": {"H": -0.087, "D": -0.061}, "reaction_energy": {"H": -0.007, "D": -0.005}}}, "rates": {"about": "Estimates as (kT/h) exp(−barrier/kT), with any zero-point term above, and with no entropy or tunnelling. They are for atoms that already lie as at that end, so the supply of a reactant isn't in them. A barrier under 0.15 eV has none, nor has a path with no top between its ends, or an end that is held or that lies over a dip. The isotope ratio is from the harmonic partition functions of the modes above. An error of 0.1 eV is a factor of 18 at 125 °C, and of 6 at 400 °C.", "reverse at 125 °C": {"log10_per_second": {"HSE06": 10.5, "r²SCAN": 10.2}, "spread_in_decades": 0.3, "rate_over_that_with_D_for_every_moving_H": 1.9}, "reverse at 400 °C": {"log10_per_second": {"HSE06": 11.7, "r²SCAN": 11.6}, "spread_in_decades": 0.1, "rate_over_that_with_D_for_every_moving_H": 1.4}}, "electrons_in_HSE06": {"gap of β-Ga₂O₃, eV": 4.19, "start": {"iao_charges": {"H271": 0.36, "O211": -0.76, "O253": -0.87}}, "top": {"iao_charges": {"H271": 0.36, "O211": -0.84, "O253": -0.82}}, "end": {"iao_charges": {"H271": 0.38, "O211": -0.88, "O253": -0.73}}}, "ends_in_HSE06": {"start": [{"atom": "H271", "bonds_angstrom": {"O211": 0.989}}, {"atom": "O211", "bonds_angstrom": {"H271": 0.989, "Al162": 1.879, "Al181": 2.035}, "bond_angles_degrees": [75.3, 92.9, 138.6]}, {"atom": "O253", "bonds_angstrom": {"Al161": 1.8, "Al153": 1.84, "Al181": 2.114}, "bond_angles_degrees": [114.5, 118.7, 126.7]}], "end": [{"atom": "H271", "bonds_angstrom": {"O253": 1.012}}, {"atom": "O211", "bonds_angstrom": {"Al162": 1.828, "Al181": 1.896, "Al152": 1.977}, "bond_angles_degrees": [106.2, 123.2, 130.0]}, {"atom": "O253", "bonds_angstrom": {"H271": 1.012, "Al161": 1.862, "Al153": 1.894}, "bond_angles_degrees": [98.1, 99.2, 121.0]}]}, "near_atoms_in_HSE06_angstrom": {"start": {"H271": [-0.21, -0.24, 0.35], "O253": [0.39, 0.35, -0.96], "O211": [-0.13, -0.95, 1.02], "Al181": [1.72, -0.82, 0.19], "Al153": [-1.28, -0.14, -1.56], "Al162": [-1.18, -0.03, 2.27], "O231": [-1.17, 1.74, 1.44], "Al161": [1.03, 1.97, -1.43], "O255": [-1.8, -1.77, -0.99], "O250": [2.4, 0.64, 1.18], "O233": [0.99, -2.5, -0.78], "O201": [-2.43, 0.98, -0.76], "Al152": [-0.86, -2.94, 0.08], "Al165": [-1.68, 2.52, -0.06], "O270": [0.36, 0.76, 3.04], "O221": [-0.09, 3.12, -0.67], "Al163": [0.12, 2.44, 2.4], "O121": [-1.18, -0.25, -3.31], "O144": [1.61, -0.94, -3.14], "O230": [-1.45, -1.64, 3.14], "O125": [1.02, 1.88, -3.24], "O261": [0.25, -3.72, 1.29], "Al175": [-0.33, -3.06, 2.92], "Al193": [0.34, 4.67, 0.38], "O232": [-1.34, 4.56, 1.35]}, "top, those over 0.1 Å from the start": {"H271": [0.0, 0.0, 0.0], "O253": [0.19, 0.49, -0.99], "O211": [-0.04, -0.92, 0.9], "Al181": [1.77, -0.93, 0.34], "Al153": [-1.42, -0.11, -1.6], "Al162": [-1.12, -0.05, 2.13], "O201": [-2.53, 1.03, -0.78]}, "end, those over 0.1 Å from the start": {"H271": [-0.05, 0.9, 0.05], "O253": [0.28, 0.57, -0.85], "O211": [-0.07, -1.22, 1.03], "Al181": [1.66, -0.92, 0.32], "Al153": [-1.38, -0.07, -1.52], "Al162": [-1.08, -0.17, 2.13], "O231": [-0.91, 1.65, 1.22], "Al161": [1.03, 2.15, -1.49], "O201": [-2.48, 1.11, -0.75], "Al152": [-0.77, -2.83, 0.12], "Al165": [-1.65, 2.71, -0.02], "O221": [-0.09, 3.28, -0.72], "Al163": [0.21, 2.39, 2.37], "O144": [1.56, -0.87, -3.05], "O261": [0.28, -3.91, 1.24], "Al193": [0.39, 4.8, 0.43], "O232": [-1.38, 4.44, 1.3]}}, "run_times": ["r²SCAN relaxation in our DFT code (270 atoms): 60 s on 16 vCPUs (AMD EPYC).", "r²SCAN single point with a search for lower states in our DFT code, 4 runs (270 to 271 atoms): 108 to 385 s each on 16 vCPUs (AMD EPYC, Intel Xeon).", "sketches of the reaction's routes from a model of springs: 5 s on 2 vCPUs (AMD EPYC).", "searches for saddles and their ends with a learned potential, and not DFT (271 atoms): 13 s on one shared H100.", "r²SCAN single point in our DFT code, 2 runs (271 atoms): 52 to 84 s each on 16 vCPUs (AMD EPYC, Intel Xeon).", "r²SCAN relaxation of a reaction's end in our DFT code, 4 runs (271 atoms): 54 to 145 s each on 16 vCPUs (AMD EPYC, Intel Xeon).", "r²SCAN elastic band in our DFT code (271 atoms): 861 s on 16 vCPUs (Intel Xeon).", "HSE06 relaxation in our DFT code (270 atoms): 278 s on 16 vCPUs (AMD EPYC).", "HSE06 single point with a search for lower states in our DFT code (270 atoms): 558 s on 32 vCPUs (AMD EPYC).", "HSE06 relaxation of a reaction's end in our DFT code, 2 runs (271 atoms): 11 to 13 s each on one H200.", "HSE06 elastic band in our DFT code (271 atoms): 64 s on one H200.", "HSE06 single point with a search for lower states in our DFT code, 3 runs (271 atoms): 32 to 39 s each on one H200.", "HISS single point with a search for lower states in our DFT code, 3 runs (271 atoms): 48 to 70 s each on one H200.", "HISS single point with a search for lower states in our DFT code (270 atoms): 734 s on 32 vCPUs (AMD EPYC).", "r²SCAN displacements of hydrogen in our DFT code, 3 runs (271 atoms): 163 to 232 s each on 16 vCPUs (AMD EPYC, Intel Xeon)."]}